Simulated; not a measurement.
{"formula": "Hg6Cr2O9", "space_group": "P2_12_12_1", "property": "relaxed structure and formation energy", "method": {"name": "r²SCAN+U (U = 1 eV on Cr)", "program": "dft", "known_error": "On oxides and halides with a U in our tests, it missed measured formation enthalpies by 0.03 eV per atom and volumes by 1% on average. Its competing phases and elements may have used any of our builds. Put on one zero, their energies agreed within 0.13 meV per atom in nine of ten, but about one magnetic run in fifty ended in another state."}, "notes": ["A learned potential took the relaxation's first steps, and DFT finished it. No distortion of lower symmetry was looked for, except any that an order of spins or orbitals brings, so the crystal may be unstable against one.", "The values with spin–orbit coupling rest on a further run, with no atom moved. All the others leave it out.", "The hull is built from a list of measured and predicted phases of these elements, in the same method. Most of those were relaxed by a learned potential and then loosely by DFT, which in a few left the potential's cell as it was.", "The energies of the metals with a U, and of O₂, F₂ and Cl₂, each have a shift that is fitted to measured formation enthalpies.", "A label such as Hg1 counts that element's sites, in the structure's order.", "The formation energy is relative to solid Hg, Cr's fitted energy and O₂'s fitted energy.", "Our list of phases has no other structure of this formula, so none was compared.", "In our tests on oxides, the gap in r²SCAN with a U missed measured ones by 0.5 eV on average, and was about as often too wide as too narrow."], "values": {"formation_energy_eV_per_atom": -1.026, "energy_above_hull_meV_per_atom": 9, "band_gap_eV": 2.14, "gap_is_direct": false, "least_direct_gap_eV": 2.18, "density_g_per_cm3": 7.92, "volume_Å3_per_atom": 17.91, "magnetic_order": "none", "formation_energy_with_spin_orbit_eV_per_atom": -1.022, "band_gap_with_spin_orbit_eV": 2.14, "least_direct_gap_with_spin_orbit_eV": 2.17, "dimensions_of_bonding": 3, "is_polar": false, "nearest_neighbours_Å": {"Cr–O": 1.62, "Hg–O": 2.11}, "neighbours": {"Hg1": "4 O (1 at 2.22 and 3 at 2.54 to 2.87 Å) and 1 Hg at 2.56 Å [HgO₄, all to one side, with angles of 77 to 163°; 1 more O at 3.25 Å]", "Hg2, Hg3 and Hg6": "3 O (1 at 2.11 to 2.14 and 2 at 2.71 to 2.87 Å) and 1 Hg at 2.55 Å [HgO₃, with angles of 77 to 175°; more O from 2.95 Å]", "Hg4": "3 O (1 at 2.21, 1 at 2.51 and 1 at 2.57 Å) and 1 Hg at 2.55 Å [HgO₃, with angles of 80, 87 and 96°]", "Hg5": "4 O (1 at 2.13 and 3 at 2.77 to 2.80 Å) and 1 Hg at 2.56 Å [HgO₄, all to one side, with angles of 77 to 134°]", "Cr1 and Cr2": "4 O at 1.62 to 1.75 Å [CrO₄ tetrahedron]", "O1": "1 Cr at 1.75 Å and 2 Hg at 2.21 and 2.22 Å", "O2, O4, O7 and O8": "1 Cr at 1.62 to 1.63 Å and 2 Hg at 2.57 to 2.87 Å", "O3": "1 Cr at 1.68 Å and 2 Hg at 2.14 and 2.77 Å", "O5": "1 Cr at 1.66 Å and 3 Hg (1 at 2.51, 1 at 2.63 and 1 at 2.74 Å)", "O6": "1 Cr at 1.63 Å and 1 Hg at 2.79 Å (Cr–O–Hg 115°)", "O9": "4 Hg (3 at 2.11 to 2.13 and 1 at 2.54 Å)"}, "shortest_distances_of_other_pairs_Å": {"Hg–Cr": 3.3}, "lowest_mixture_of_other_formulas": [{"formula": "HgO", "space_group": "Pnma", "share_of_atoms": 0.706, "formation_energy_eV_per_atom": -0.477, "structure_is_from": "the Materials Project"}, {"formula": "Cr2O3", "space_group": "R-3c", "share_of_atoms": 0.294, "formation_energy_eV_per_atom": -2.375, "structure_is_from": "the Materials Project"}], "energy_above_that_mixture_meV_per_atom": 9}, "structure": {"cell": {"a": 7.399, "b": 8.071, "c": 20.396}, "sites": [["Hg", "4a", 0.0265, 0.0212, 0.4548], ["Hg", "4a", 0.0364, 0.4423, 0.8614], ["Hg", "4a", 0.0884, 0.6518, 0.6199], ["Hg", "4a", 0.1013, 0.7767, 0.306], ["Hg", "4a", 0.1214, 0.2485, 0.535], ["Hg", "4a", 0.2133, 0.6803, 0.1943], ["Cr", "4a", 0.0265, 0.0843, 0.0587], ["Cr", "4a", 0.2001, 0.8181, 0.7983], ["O", "4a", 0.0204, 0.2804, 0.0953], ["O", "4a", 0.0577, 0.9508, 0.7677], ["O", "4a", 0.0906, 0.7023, 0.8543], ["O", "4a", 0.1199, 0.0989, 0.9872], ["O", "4a", 0.1314, 0.0789, 0.3336], ["O", "4a", 0.1451, 0.9595, 0.1041], ["O", "4a", 0.1776, 0.5146, 0.4493], ["O", "4a", 0.2215, 0.299, 0.2401], ["O", "4a", 0.2263, 0.4268, 0.602]], "relaxed_in": "r²SCAN+U (U = 1 eV on Cr)", "before_relaxation": {"source": "a calculated one from the Materials Project", "space_group": "P2_12_12_1", "cell": {"a": 7.651, "b": 8.231, "c": 20.824}, "sites": [["Hg", "4a", 0.0258, 0.0226, 0.4544], ["Hg", "4a", 0.0355, 0.436, 0.8601], ["Hg", "4a", 0.091, 0.6468, 0.6204], ["Hg", "4a", 0.0967, 0.785, 0.3055], ["Hg", "4a", 0.1217, 0.2458, 0.5361], ["Hg", "4a", 0.2091, 0.6866, 0.1943], ["Cr", "4a", 0.025, 0.0869, 0.059], ["Cr", "4a", 0.2011, 0.8102, 0.7984], ["O", "4a", 0.0199, 0.2829, 0.0954], ["O", "4a", 0.0602, 0.9405, 0.7673], ["O", "4a", 0.0934, 0.6944, 0.854], ["O", "4a", 0.115, 0.1, 0.9875], ["O", "4a", 0.1342, 0.0856, 0.3333], ["O", "4a", 0.1426, 0.9629, 0.1038], ["O", "4a", 0.1752, 0.517, 0.4484], ["O", "4a", 0.2205, 0.3061, 0.2406], ["O", "4a", 0.2296, 0.4226, 0.6025]]}}, "notes_on_the_results": {"notes": ["Through its 3 to 4 O, each Hg shares edges with 0 to 2 Hg, and corners with 2 to 5 Hg (Hg–O–Hg 88 to 127°) and 2 to 3 Cr. Through its 4 O, Cr1 shares corners with 7 Hg. Through its 4 O, Cr2 shares corners with 9 Hg.", "The relaxed crystal is itself among the listed phases, one from the Materials Project, and the Materials Project or the COD lists a sample in its space group.", "No moments survive from a start with parallel spins.", "Occupations of the d shells' natural orbitals, out of 1 for each spin, with U = 1 eV on Cr: Cr1, 0.46, 0.45, 0.43, 0.42 × 2 in both spins; Cr2, 0.45, 0.44, 0.43 × 2, 0.42 in both spins.", "The band gap is indirect, from Γ to a point near k = (0, 0.3, 0). At their nearest, the two edges' k-points lie 0.23 Å⁻¹ apart. The least direct gap lies at a point near k = (0.13, 0, 0). Here k is in the reciprocal axes of the conventional cell."]}, "run_times": {"relaxation_and_ground_state": ["The learned potential PET-OMat, first guess at the structure, which DFT may not use (68 atoms): 19 s on 4 vCPUs (AMD EPYC).", "r²SCAN+U single point, 2 runs (68 atoms): 34 s (9 k-points) and 50 s (8 k-points, spin-polarised) on 16 vCPUs (Intel Xeon).", "r²SCAN+U relaxation, 2 runs (68 atoms): 78 s (8 k-points, 9 steps) and 2.4 min (40 k-points, 2 steps) on 16 vCPUs (Intel Xeon).", "r²SCAN+U single point with band energies, 3 runs (68 atoms, 40 k-points): from 3.1 min (bands at 9 k-points) to 4.3 min (bands at 55 k-points) on 16 vCPUs (Intel Xeon), summing to 11 min.", "r²SCAN+U+SOC single point with band energies (68 atoms, 9 k-points, bands at 15 k-points): 9.1 min on 16 vCPUs (Intel Xeon).", "Together these used 6.8 vCPU-hours."]}}